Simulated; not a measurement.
{"formula": "MgWIr2", "space_group": "P4/mmm", "property": "Mössbauer parameters", "of": {"nucleus": "193Ir"}, "method": {"name": "r²SCAN", "program": "dft", "known_error": "These runs use's own PAW data, which differ from the ground state's."}, "notes": ["Spin–orbit coupling is left out, which can move the gradients at and beside W and Ir. In our tests it moved some heavy elements' by next to nothing, and Bi's in Bi₂Se₃ by over half."], "values": {"sites": {"Ir": {"isomer_shift_mm_per_s": 0.67, "quadrupole_splitting_mm_per_s": 2.92, "Vzz_1e21_V_per_m2": 19.0, "asymmetry": 0, "Vzz_axis": "along c"}}}, "structure": {"cell": {"a": 2.871, "c": 7.265}, "sites": [["Mg", "1a", 0, 0, 0], ["W", "1b", 0, 0, 0.5], ["Ir", "2h", 0.5, 0.5, 0.2566]], "relaxed_in": "r²SCAN", "starting_structure": "a calculated one from the Alexandria database"}, "ground_state": {"method": "r²SCAN", "program": "dft", "energy_above_hull_meV_per_atom": 5, "magnetic_order": "none"}, "notes_on_the_results": {"notes": ["The parameters are for atoms at rest. Velocities are for the γ ray of 73 keV. The splitting has the sign of eQVzz, for the ground level's tabulated quadrupole moment Q of +751 mb (Stone, IAEA, INDC(NDS)-0833, 2021).", "By Löwdin's projections in the DFT code, Ir's d orbitals hold 8.14 electrons, and dxy + dx²−y² − (dxz + dyz)/2 − dz² is −0.08, with z along the axis of Vzz. These counts move charge from anions to cations, so they compare only between sites with like neighbours, and to about 0.03 electron. A positive imbalance makes Vzz more positive, but uneven p orbitals, which aren't counted, often outweigh it.", "The isomer shift is against Ir metal, from the density at the nucleus by a straight line that is fitted to the measured shifts of 7 sites. So few sites make the known error itself unsure, and five of them are complex ions, which we calculated in salts of our own choice."]}, "run_times": {"this_property": ["r²SCAN single point with electric field gradients (4 atoms, 16,820 k-points): 81 s on 4 vCPUs (Intel Xeon).", "r²SCAN single point with electric field gradients on a coarser k-mesh as a check (4 atoms, 6,272 k-points): 49 s on 4 vCPUs (Intel Xeon).", "r²SCAN single point (4 atoms, 3,468 k-points): 18 s on 4 vCPUs (AMD EPYC).", "Together these used 9.9 vCPU-minutes."]}}